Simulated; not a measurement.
{"step": "Zn(C2H5)* → Zn* + C2H5*", "face": "Ir(111)", "about": "Part of a network of reactions for the thermal atomic layer deposition of Ir on itself. The slab was cut from the crystal at rev-vdW-DF2's lattice (a = 3.859 Å), and is 11.1 Å thick, with its lowest 67% of atoms held. In rev-vdW-DF2's tests of this slab with Cl, CO and an adatom, a finer k-mesh than the energies' moved an energy of adsorption by up to 0.02 eV (1.0%), a wider cell (where the site was the same) by 0.05 eV (2.3%), and more held layers by 0.06 eV (2.9%), where the percentages are of those energies' mean size.", "method": "Plane-wave PAW DFT in our DFT code. rev-vdW-DF2 made the structures and vibrations, from starts that learned potentials proposed, and r²SCAN+rVV10, optB88-vdW and RPBE are single points on those structures. optB88-vdW is close kin to rev-vdW-DF2, so their agreement shows little, and RPBE has no dispersion, so it binds large fragments too weakly. A star marks what is adsorbed. Each fragment is alone in its cell on a clean face, where a film that grows is crowded and rough. Energies are electronic, with no zero-point energy unless they say so. The slab is Ir96, with its lowest 64 atoms held, in a cell of 1.03 nm² by 30 Å, with a dipole correction. Its k-mesh is 2×2 shifted for structures and 3×3 shifted for energies, which are extrapolated from a Gaussian smearing of 0.2 eV. Each energy had a search for lower electronic states. rev-vdW-DF2's also tested for a magnet, and the other methods have spin only where it found one. Wavenumbers are with the slab held still, so by the reduced mass the stretch of a bond to one of its atoms is too low, by up to about half where that atom is much the lighter. Reactants and products are each at their lowest found, and apart, from runs that aren't among those timed here. Atoms count as bonded within 1.22 times the sum of their covalent radii plus 0.1 Å, and hollows of different stacking aren't told apart.", "search": "The learned potential PET-MAD began 18 scans and 40 guesses with the bonds half made, and refined the lowest, which it also tried at 24 other places. Another learned potential climbed from 32 copies of the lowest tops. DFT tried 3 of the lowest paths, and a lower one may exist. Moves between sites and conformers are taken to be faster than the step. One calculator jumped between all these structures, which is the likely cause of any warning on its trajectory's energy.", "known_errors": ["Against 15 barriers of small molecules on Ru, Rh, Ir and NiAl, derived from measurements (three are those of functionals that match molecular beams, one of them RPBE), the mean absolute error was 0.41 eV (46% of the mean size) in rev-vdW-DF2, 0.50 (55%) in r²SCAN+rVV10, 0.35 (39%) in optB88-vdW and 0.16 (18%) in RPBE. On average rev-vdW-DF2 put the 7 from the gas 0.56 eV (77%) too low, the 5 splittings on the surface 0.29 eV (31%) too low and the 3 recombinations 0.28 eV (22%) too high. In rev-vdW-DF2, 29 differences between them of over 0.2 eV (0.87 on average) were 58% off, and 86% had the right sign. So rev-vdW-DF2 missed our pass mark (0.2 eV and 25%, with differences under 50% off and 85% right in sign). RPBE met it. Trends between faces are barely tested. No measured case had a halogen, a precursor or a large ligand, or was on Mo or a silicide.", "In all 26 whole reactions that were checked against tabulated enthalpies (of metal halides, carbonyls and RuO₄), all four methods put the way from the gaseous precursor to the film too far uphill, by a mean 1.6 to 1.9 eV a molecule (47% to 57% of the mean size). Their spread doesn't show this error, and how it's shared among the steps is unknown.", "A random 162 steps were searched again on PET-MAD alone, about three times as hard and from another seed. In rev-vdW-DF2 its top was over 0.1 eV lower (about 14% of a typical barrier) in 24, and that much higher in 11. Only 10 of the lower ones were converged saddles that lead to the products, and those were at most 0.5 eV lower.", "As a test of the program alone, VASP made r²SCAN+rVV10 single points on the same structures for 1099 steps of smaller fragments without spin. Its barriers differed from our DFT code's by a mean 0.004 eV (0.6% of their mean size), and by at most 0.03."], "outcome": "On the lowest proposed path DFT found no saddle, and its start relaxed straight to the products. The top is no stationary point: DFT relaxed it with its reacting coordinates held where PET-MAD's path was highest, and with springs on any other bond within the adsorbate that was about to part.", "top_above_the_reactants_eV": {"r²SCAN+rVV10": 0.11, "optB88-vdW": 0.21, "RPBE": 0.65}, "reaction_energy_eV": {"rev-vdW-DF2": -0.23, "r²SCAN+rVV10": -0.25, "optB88-vdW": -0.2, "RPBE": 0.22, "range": "0.47 eV, 209% of their mean size (0.05 eV without RPBE)", "signs": "differ, but only by RPBE's"}, "rates": {"about": "By transition-state theory, at kT/h over the highest in free energy of the top and the two sides, with no tunnelling, diffusion or count of equivalent paths. Where two fragments meet, a constant is per site, and is to be multiplied by both coverages. The adsorbate's atoms vibrate harmonically on a rigid slab, with imaginary modes and those under 50 cm⁻¹ raised to that, which understates the entropy of what is loosely bound.", "°C": [200, 300, 400], "forward": {"rev-vdW-DF2_zero_point_change_to_the_top_eV": -0.02, "rev-vdW-DF2_prefactor_over_the_top_at_300_°C_per_s": "9.4e+10", "log10_rate_constant_per_s": {"rev-vdW-DF2": [9.4, 9.7, 9.8], "r²SCAN+rVV10": [10.1, 10.2, 10.3], "optB88-vdW": [9.0, 9.4, 9.6], "RPBE": [4.3, 5.4, 6.2], "range": [5.8, 4.8, 4.1], "range_without_RPBE": [1.1, 0.8, 0.7]}}, "backward": {"rev-vdW-DF2_zero_point_change_to_the_top_eV": -0.02, "rev-vdW-DF2_prefactor_over_the_top_at_300_°C_per_s": "1.3e+12", "log10_rate_constant_per_s": {"rev-vdW-DF2": [8.0, 8.8, 9.3], "r²SCAN+rVV10": [8.6, 9.2, 9.6], "optB88-vdW": [8.0, 8.7, 9.2], "RPBE": [7.8, 8.5, 9.1], "range": [0.8, 0.7, 0.5], "range_without_RPBE": [0.6, 0.5, 0.4]}}}, "in_rev-vdW-DF2": {"apart": {"Zn(C2H5)*": "Zn to 3 Ir", "Zn*": "Zn to 3 Ir", "C2H5*": "C to 1 Ir"}, "along_the_path": {"top": {"eV_against_the_top_on_the_structures_mesh": 0.0, "parting_Zn1–C2_Å": 2.63, "bonded": "Zn to 3 Ir; C to 1 Ir"}, "after": {"eV_against_the_top_on_the_structures_mesh": -0.26, "parting_Zn1–C2_Å": 3.4, "bonded": "Zn to 3 Ir; C to 1 Ir"}}, "at_the_top": {"bonds_to_the_slab_Å": {"Zn1–Ir(s)": [2.47, 2.49, 2.96], "C2–Ir(s)": [2.15]}, "own_bonds_Å": {"C2–H3": 1.1, "C2–H4": 1.13, "C2–C5": 1.52, "C5–H6": 1.11, "C5–H7": 1.1, "C5–H8": 1.1}, "bader_charge_e": 0.33, "bader_charges_e": {"Zn1": 0.49, "C2": -0.13, "H3": 0.03, "H4": -0.09, "C5": 0.02, "H6": -0.0, "H7": 0.0, "H8": 0.01}, "work_function_eV": {"clean": 5.75, "with_it": 4.85}, "d_band_centre_of_the_bonded_atoms_when_clean_eV": -2.13, "largest_move_of_a_slab_atom_Å": 0.21, "wavenumbers_cm-1": "42i 57 94 115 165 203 243 280 434 633 887 944 995 1158 1172 1346 1381 1409 1417 2559 2882 2918 2937 2961", "structure_Å": "Zn1 0.00 0.00 2.03; C2 -2.31 -1.22 2.33; H3 -3.32 -0.79 2.50; H4 -1.68 -0.48 2.92; C5 -2.18 -2.58 3.00; H6 -2.34 -2.49 4.09; H7 -1.20 -3.04 2.83; H8 -2.94 -3.28 2.61; Ir(s) -2.02 -1.16 0.20; Ir(s) 0.78 -1.20 0.02; Ir(s) -0.66 1.29 0.01"}}, "notes": ["Another path has a saddle in rev-vdW-DF2, at +0.33 eV from this top."], "run_times": ["a search for a fragment's poses with the learned potential PET-MAD (104 atoms): 493 s on 16 vCPUs (AMD EPYC).", "a search for a step's saddles with the learned potential PET-MAD (104 atoms): 1,343 s on 16 vCPUs (AMD EPYC).", "rev-vdW-DF2 search for a saddle and its ends in our DFT code, with the learned potential PET-MAD choosing the steps (104 atoms): 1,300 s on 16 vCPUs (AMD EPYC).", "rev-vdW-DF2 relaxation of a slab in our DFT code (96 atoms): 58 s on 16 vCPUs (AMD EPYC).", "rev-vdW-DF2 single point on a slab in our DFT code, with a search for lower electronic states, 3 runs (96 to 104 atoms): 37 to 2,135 s each on 16 vCPUs (AMD EPYC, Intel Xeon).", "r²SCAN+rVV10 single point on a slab in our DFT code, with a search for lower electronic states, 2 runs (96 to 104 atoms): 263 to 276 s each on 16 vCPUs (AMD EPYC).", "optB88-vdW single point on a slab in our DFT code, with a search for lower electronic states, 2 runs (96 to 104 atoms): 70 to 83 s each on 16 vCPUs (AMD EPYC).", "RPBE single point on a slab in our DFT code, with a search for lower electronic states, 2 runs (96 to 104 atoms): 52 to 118 s each on 16 vCPUs (AMD EPYC, Intel Xeon).", "searches for saddles and their ends with a learned potential, and not DFT (104 atoms): 35 s on one shared H100.", "rev-vdW-DF2 force constants of an adsorbate by finite differences in our DFT code, 2 runs (104 atoms): 783 to 1,882 s each on 16 vCPUs (Intel Xeon)."]}